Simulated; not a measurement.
{"formula": "NaI", "space_group": "Fm-3m", "property": "the optical frequencies, with the atoms that move in each", "method": {"name": "lattice dynamics at Γ, starting from the crystal as relaxed in PBE", "program": "our DFT code", "run_in": "PBE", "as_run": ["Our DFT code calculated the vibrations at Γ by perturbation theory in PBE, for the relaxed crystal."], "in_general": "The harmonic frequencies at the zone centre of the primitive cell are calculated in the ground state's own method and magnetic order, for a metal or an insulator. They leave out the longitudinal shift, anharmonicity and the rest of the zone, so they can't show that a crystal is stable. Against 15 or more crystals' measurements, r²SCAN's and HSE06's highest frequency was typically 2 or 3% off, more if soft. Our DFT code gives the force constants, or VASP the forces on displaced atoms, from which our own scripts take them. The scripts impose the crystal's symmetry and the acoustic sum rule, and find the modes."}, "notes": ["Our DFT code calculated the vibrations at Γ by perturbation theory in PBE, for the relaxed crystal."], "structure": {"cell": {"a": 6.53}, "sites": [["Na", "4a", 0, 0, 0], ["I", "4b", 0.5, 0.5, 0.5]], "relaxed_in": "PBE", "starting_structure": "a measured one from the Crystallography Open Database"}, "values": {"lowest_optical_vibration_at_Γ_in_cm⁻¹": 103, "highest_vibration_at_Γ_without_the_longitudinal_shift_in_cm⁻¹": 103}, "notes_on_the_results": {"notes": ["Optical vibrations at Γ in cm⁻¹: 103 (×3). Its kinetic energy is 85% Na and 15% I. In a polar crystal these are the transverse frequencies.", "Each element's frequency in cm⁻¹, if one of its atoms moved in every primitive cell, all in step, with the other atoms held, as a root mean square over sites and directions: Na 95 and I 40. The root mean square of all the frequencies at Γ, with the three acoustic ones as zero, is 73 cm⁻¹."]}, "run_times": {"this_calculation": ["Our DFT code, PBE DFPT Γ-point phonons with their ground state (2 atoms, 5×5×5 k-mesh): 2 s on 4 vCPUs (Intel Xeon)."]}}